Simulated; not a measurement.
{"formula": "Cs4Ge(P2Se6)2", "space_group": "Pca2_1", "property": "relaxed structure and ground state", "method": {"name": "r²SCAN", "program": "VASP 6.6.1", "in_general": "The crystal is relaxed with density functional theory in VASP, a plane-wave PAW code, using r²SCAN, a meta-GGA functional, with spin. DFT starts from a learned potential's guess (PET-MAD or PET-OMat) where that lies near the starting structure, and from the starting structure too where the guess goes far. A few collinear magnetic orders are tried wherever a moment survives, and the relaxation keeps the starting symmetry unless such an order lowers it. All this is at 0 K, for perfectly ordered crystals, without zero-point energy, spin–orbit coupling, a Hubbard U or long-range dispersion forces. VASP gives the energies, forces and stresses, and our own optimiser moves the atoms and the cell, with the stress corrected for the finite cutoff."}, "values": {"volume_Å3_per_atom": 33.97, "density_g_per_cm3": 3.9, "formation_energy_eV_per_atom": -0.694, "cohesive_energy_eV_per_atom": 3.1, "band_gap_eV": 1.71, "least_direct_gap_eV": 1.71, "magnetic_order": "none"}, "structure": {"cell": {"a": 14.726, "b": 7.75, "c": 25.006}, "sites": [["Cs", "4a", 0.0381, 0.228, 0], ["Cs", "4a", 0.1251, 0.2774, 0.3934], ["Cs", "4a", 0.1732, 0.693, 0.1232], ["Cs", "4a", 0.1776, 0.7136, 0.7668], ["Ge", "4a", 0.0764, 0.1701, 0.6919], ["P", "4a", 0.0459, 0.7299, 0.3025], ["P", "4a", 0.0965, 0.2219, 0.8361], ["P", "4a", 0.1049, 0.3367, 0.5582], ["P", "4a", 0.2037, 0.1193, 0.578], ["Se", "4a", 0.013, 0.7549, 0.0171], ["Se", "4a", 0.053, 0.9412, 0.2374], ["Se", "4a", 0.0568, 0.4853, 0.2627], ["Se", "4a", 0.0659, 0.4345, 0.643], ["Se", "4a", 0.1065, 0.9475, 0.6292], ["Se", "4a", 0.1011, 0.979, 0.8758], ["Se", "4a", 0.1323, 0.4461, 0.8813], ["Se", "4a", 0.1395, 0.7881, 0.3646], ["Se", "4a", 0.1888, 0.2069, 0.1288], ["Se", "4a", 0.1804, 0.5371, 0.5204], ["Se", "4a", 0.1876, 0.2201, 0.7593], ["Se", "4a", 0.2348, 0.9897, 0.5057]], "relaxed_in": "r²SCAN", "starting_structure": "a measured one from the Crystallography Open Database", "before_relaxation": {"space_group": "Pca2_1", "cell": {"a": 14.327, "b": 7.62, "c": 24.63}, "sites": [["Cs", "4a", 0.0363, 0.2344, 0], ["Cs", "4a", 0.1244, 0.2697, 0.3919], ["Cs", "4a", 0.1746, 0.6824, 0.1248], ["Cs", "4a", 0.1786, 0.7171, 0.7658], ["Ge", "4a", 0.0769, 0.171, 0.6918], ["P", "4a", 0.0463, 0.7279, 0.3031], ["P", "4a", 0.0986, 0.227, 0.8364], ["P", "4a", 0.107, 0.3333, 0.557], ["P", "4a", 0.2048, 0.1121, 0.5775], ["Se", "4a", 0.016, 0.7567, 0.0166], ["Se", "4a", 0.0549, 0.942, 0.2383], ["Se", "4a", 0.0585, 0.4813, 0.2611], ["Se", "4a", 0.0685, 0.4373, 0.6419], ["Se", "4a", 0.1035, 0.9426, 0.6289], ["Se", "4a", 0.1048, 0.9812, 0.8769], ["Se", "4a", 0.1333, 0.4567, 0.8819], ["Se", "4a", 0.1405, 0.7816, 0.3674], ["Se", "4a", 0.1859, 0.1972, 0.1306], ["Se", "4a", 0.1874, 0.5293, 0.5173], ["Se", "4a", 0.1914, 0.2223, 0.7592], ["Se", "4a", 0.2369, 0.982, 0.5041]]}}, "measured": ["The calculation began from the structure of COD 4119043 (Morris et al., Journal of the American Chemical Society, 2012, doi:10.1021/ja309386e)."], "notes_on_the_results": {"notes": ["Relaxed Cs₄Ge(P₂Se₆)₂: space group Pca2_1, 84 atoms in the primitive cell, 33.97 Å³ per atom, 3.90 g/cm³", "Neighbours: Cs1 and Cs2 have 10 Se at 3.69 to 4.36 Å [more Se from 4.67 Å]. Cs3 has 10 Se at 3.57 to 4.36 Å, 1 Ge at 4.19 Å and 1 Cs at 4.21 Å [1 more Se at 4.97 Å]. Cs4 has 11 Se at 3.60 to 4.40 Å, 1 Cs at 4.21 Å and 1 Ge at 4.27 Å. Ge has 4 Se (1 at 2.37, 2 at 2.38 and 1 at 2.39 Å) [GeSe₄ tetrahedron, angles 102 to 120°]. P1, P2, P3 and P4 have 3 Se at 2.12 to 2.34 Å and 1 P at 2.28 to 2.29 Å. Se1, Se8 and Se12 have 1 P at 2.12 to 2.14 Å and 4 Cs at 3.58 to 4.36 Å. Se2 has 1 P at 2.31 Å, 1 Ge at 2.38 Å (P–Se–Ge 93°) and 3 Cs (1 at 3.87, 1 at 4.39 and 1 at 4.40 Å). Se3 has 1 P at 2.15 Å and 4 Cs (2 at 3.78, 1 at 4.21 and 1 at 4.29 Å). Se4, Se5 and Se11 have 1 P at 2.32 to 2.34 Å, 1 Ge at 2.37 to 2.39 Å (P–Se–Ge 94 to 101°) and 3 Cs at 3.69 to 4.36 Å. Se6, Se9 and Se10 have 1 P at 2.13 to 2.14 Å and 3 Cs at 3.57 to 3.99 Å. Se7 has 1 P at 2.14 Å and 4 Cs (3 at 3.60 to 3.82 and 1 at 4.36 Å). The shortest Cs–P distance is 3.94 Å.", "Formation energy: −0.694 eV per atom, from bcc Cs (space group Im-3m), Ge (space group Fd-3m), black P (space group Cmce; measured enthalpies usually start from red P or else from white P, which lies higher) and trigonal Se (space group P3_121).", "Magnetism: no moments survive from a start with parallel spins.", "Band gap (r²SCAN): 1.71 eV, direct, at Γ."]}, "run_times": {"this_calculation": ["The learned potential PET-MAD, first guess at the structure, which DFT may not use (84 atoms): 18 s on 4 vCPUs (Intel Xeon).", "VASP, r²SCAN single point, 2 runs (84 atoms): 41 min (4 k-points, spin-polarised, light settings) and 67 min (8 k-points) on 16 vCPUs (AMD EPYC).", "The learned potential PET-OMat, finite-difference Hessian to precondition DFT's relaxation (84 atoms): 22 s on 4 vCPUs (Intel Xeon).", "VASP, r²SCAN relaxation (84 atoms, 4 k-points, 5 steps): 60 min on 32 vCPUs (AMD EPYC).", "VASP, r²SCAN single point with band energies, unfinished (84 atoms, 6 k-points): 6.0 h on 16 vCPUs (AMD EPYC).", "VASP, r²SCAN single point with band energies (84 atoms, 8 k-points, bands at 63 k-points): 3.6 h on 32 vCPUs (AMD EPYC).", "Together these used 272 vCPU-hours."]}}